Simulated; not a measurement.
{"formula": "Sr2Mg17", "space_group": "P6_3/mmc", "property": "surface energy and work function", "of": {"face": "(0 0 0 1)", "terminations": ["Mg, with 3 Mg at 0.85 Å beneath it as cut", "Sr2Mg6, with Mg at 1.52 Å beneath it as cut"]}, "method": {"name": "r²SCAN on a slab", "program": "dft", "known_error": "In our r²SCAN tests, work functions were 0.2 eV too low on average and up to 0.7 (37 faces of 16 crystals), and five elements' mean surface energies within 21% of measurement; compounds' are untested."}, "notes": ["The surface stress is rough: in our test on one face of a metal, it went from 0.8 to 1.9 N/m with the mesh and the thickness.", "The cut breaks 26.3 Mg–Mg (3.03 to 3.46 Å) and 13.7 Sr–Mg (3.63 to 4.09 Å) bonds per nm², for the two new faces together.", "The slab's two sides differ, so its energy and stress are their means, and any pair of numbers is in the order of the terminations.", "The slab is bare and stoichiometric. A learned potential (PET-OMat) chose its cut and starting positions, from which r²SCAN relaxed it, with its middle held. A reconstruction may have been missed, and no other thickness was tried."], "values": {"mean_surface_energy_J_per_m2": 0.75, "work_function_eV": [3.77, 3.54], "mean_tensile_surface_stress_averaged_over_directions_N_per_m": 0.3, "outer_atoms_move_out_from_slab_middle_A": [{"Mg": -0.21}, {"Sr": {"least": -0.29, "greatest": -0.09}, "Mg": 0.01}]}, "structure": {"cell": {"a": 10.482, "c": 10.283}, "sites": [["Sr", "2b", 0, 0, 0.25], ["Sr", "2c", "1/3", "2/3", 0.25], ["Mg", "4f", "1/3", "2/3", 0.6026], ["Mg", "6g", 0.5, 0, 0], ["Mg", "12j", 0.3683, 0.0389, 0.25], ["Mg", "12k", 0.1656, 0.3312, 0.0201]], "relaxed_in": "r²SCAN", "starting_structure": "a measured one from the Crystallography Open Database", "slab": {"atoms": 38, "thickness_A": 10.3, "surface_cell": {"a": 10.48, "b": 10.48, "gamma": 120.0}}}, "ground_state": {"method": "r²SCAN", "program": "dft", "energy_above_hull_meV_per_atom": 0, "magnetic_order": "none"}, "notes_on_the_results": {"notes": ["Another cut of this face gives 0.78 J/m², as the mean of its two sides."]}, "run_times": {"this_property": ["The learned potential PET-OMat, first guess at the structure, which DFT may not use (38 atoms): 11 s on 4 vCPUs (AMD EPYC).", "The learned potential PET-OMat, screening and relaxations of candidate slabs, 4 runs: from 93 s (at most 112 atoms, 1 face) to 5.6 min (at most 200 atoms, 8 faces) on 16 vCPUs (AMD EPYC), summing to 12 min.", "r²SCAN relaxation in a fixed cell, 7 runs (16 k-points, cell with vacuum, 4 steps): from 28 s (38 atoms) to 2.2 min (76 atoms) on 16 vCPUs (AMD EPYC), summing to 10 min.", "r²SCAN single point, 10 runs: from 31 s (38 atoms, 36 k-points, cell with vacuum) to 2.2 min (38 atoms, 360 k-points) on 16 vCPUs (AMD EPYC), summing to 15 min.", "Together these used 10 vCPU-hours.", "These runs were for 7 cuts of its faces together."]}}